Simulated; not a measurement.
{"material": "amorphous Si₄₂Al₂₃Ba₂₃Sr₁₂ oxynitride with 44% N", "nominal_atomic_percent": {"Al": 10.19, "Ba": 10.19, "N": 24.52, "O": 31.2, "Si": 18.6, "Sr": 5.31}, "how_its_cells_were_made": "The learned potential PET-MAD-S 1.6 cooled 6 melts of about 98 atoms (starting temperature 3500 to 4500 K) at 78 to 99 K/ps, with its pressure corrected to DFT's, to 45% of their starting temperature, and then to 300 K in a few ps. VASP, in r²SCAN+rVV10 without spin, then relaxed each glass's atoms and volume at 0 K. Springs kept the hot anions from pairing. So fast a quench leaves more disorder than a real glass has, and the composition may really crystallise or unmix.", "cells": 6, "density": {"method": "The volume that VASP's r²SCAN+rVV10 gave after the learned potential's quench.", "known_error": "It was 4% from the measured density (root mean square) in 45 oxide glasses and dense films.", "g_per_cm3": 3.94}, "thermal_conductivity": {"method": "Calculated by the harmonic theory of Allen and Feldman, in r²SCAN+rVV10 without spin, by our plane-wave PAW DFT code. That relaxed each cell's atoms again at its volume, to 0.003 eV/Å, and found its force constants by perturbation theory, at 500 eV and Γ. They were interpolated to 4×4×4 wavevectors, with the long-ranged forces of the Born charges. A mode's diffusivity sums its couplings to the others by the heat flux, and we gave that sum's delta function a Gaussian's standard deviation of 1.3 to 1.4 meV, which is four spacings of the lower half of the modes. The modes have Bose–Einstein statistics, and the structure is frozen at every temperature. Anharmonicity, the long free paths of sound waves, any electrons' heat and a film's interfaces are left out.", "known_error": "It usually reads low, and it failed its check on films. For about 55 bulk oxide glasses at room temperature, it gave a median 0.8 of the measured value, and 0.65 to 1.1 for eight in ten. About a quarter of those were measured as diffusivities, which we multiplied by our own heat capacities. For 19 oxide and nitride films the median was 0.8 too, but that range was 0.5 to 1.6, and it predicted the changes between one laboratory's films no better than assuming none. In–Zn and In–Ga–Zn oxides read 0.45 to 0.75, and no oxide of Hf or Zr could be checked. Other temperatures are nearly unchecked, and the cold values can be much lower still, as Si₃N₄'s was at 100 K.", "numerical_tests": "In tests on three to fourteen oxide cells each, other k-points, a higher cutoff or HSE06 moved the value at 300 K by under 2%. Twice the atoms moved Al₂O₃'s by 2%, and SiO₂'s by −1 ± 8%. VASP's force constants, with our own sum, agreed within 3% in two cells.", "at_300_k_w_per_m_k": 0.639, "its_standard_error_over_the_cells": 0.01, "by_cell_at_300_k_w_per_m_k": {"1": 0.653, "2": 0.604, "3": 0.642, "4": 0.623, "5": 0.694, "6": 0.618}, "thermal_diffusivity_at_300_k_mm2_per_s": 0.339, "by_temperature_w_per_m_k": {"100 K": 0.321, "150 K": 0.442, "200 K": 0.529, "250 K": 0.592, "300 K": 0.639, "400 K": 0.701, "500 K": 0.738, "600 K": 0.761}}, "minimum_thermal_conductivity": {"method": "Cahill and Pohl's formula, for comparison, with the speeds of sound from Voigt's averages of VASP's r²SCAN+rVV10 elastic constants. For those a learned potential proposed how the ions follow a strain.", "known_error": "For about 75 oxides and nitrides, the value at 300 K was a median 1.0 times the measured one, and 0.7 to 1.6 for eight in ten. Such cells' Young's moduli average about a fifth under the measured ones, so the speeds are probably a tenth low.", "longitudinal_and_transverse_speeds_km_per_s": [5.43, 2.94], "at_300_k_w_per_m_k": 0.93, "at_high_temperature_w_per_m_k": 1.0}, "thermodynamics": {"method": "Our harmonic sums over the same r²SCAN+rVV10 modes of our DFT code, at constant volume.", "known_error": "They weren't checked against measurements. They leave out anharmonicity, expansion, the glass transition and the configurational entropy.", "heat_capacity_j_per_g_k": {"100 K": 0.199, "150 K": 0.291, "200 K": 0.367, "250 K": 0.429, "300 K": 0.479, "400 K": 0.551, "500 K": 0.596, "600 K": 0.626}, "vibrational_entropy_at_300_k_j_per_k_and_mole_of_atoms": 18.1, "zero_point_energy_mev_per_atom": 84.8}, "vibrations": {"method": "Our sums over the same harmonic r²SCAN+rVV10 modes and Allen–Feldman diffusivities of our DFT code, with the cells pooled. A participation ratio is 1 where all atoms share a mode's energy equally.", "known_error": "They weren't checked against measurements. In four cells of various glasses, VASP's wavenumbers agreed within about 5 cm⁻¹ (root mean square). So small a cell describes the lowest band poorly, and overstates a localised mode's participation ratio.", "columns": ["per cent of the modes", "their mean diffusivity in mm²/s", "per cent of the conductivity at 300 K", "their mean participation ratio at Γ", "per cent of the infrared intensity at Γ, by the Born charges of every cell"], "by_wavenumber_per_cm": {"0 to 100": [11.0, 0.454, 21.7, 0.12, 1.3], "100 to 200": [14.4, 0.398, 24.0, 0.31, 4.9], "200 to 300": [12.6, 0.383, 18.8, 0.42, 3.5], "300 to 400": [12.2, 0.356, 15.1, 0.4, 4.8], "400 to 500": [10.8, 0.284, 9.4, 0.39, 7.8], "500 to 600": [7.6, 0.217, 4.3, 0.31, 6.8], "600 to 700": [7.0, 0.162, 2.3, 0.24, 9.5], "700 to 800": [6.5, 0.132, 1.4, 0.19, 13.9], "800 to 900": [6.9, 0.158, 1.4, 0.14, 22.6], "900 to 1000": [6.3, 0.183, 1.1, 0.13, 12.9], "1000 to 1100": [3.4, 0.143, 0.4, 0.08, 8.7], "1100 to 1200": [1.2, 0.086, 0.1, 0.03, 3.0], "1200 to 1300": [0.1, 0.032, 0.0, 0.02, 0.4]}}, "dielectric_response": {"method": "Perturbation theory in r²SCAN+rVV10 by our DFT code, on a shifted 2×2×2 mesh, with the ions' part from the harmonic modes at Γ. One soft mode can dominate that part in a cell, so these are medians over every cell.", "known_error": "These weren't themselves checked against measurements. In 356 oxide cells both constants were a median 2% above those of a method in VASP, whose static constant erred by about 25% against measured oxides. That one was 1.6 to 1.8 times too high for five of nine films with much La or Zr, and only 0.4 to 0.6 of the four highest measured constants, those of Nb₂O₅, SrTa₂O₆, LaLuO₃ and a bismuth borate.", "electronic_dielectric_constant": 3.42, "static_dielectric_constant": 11.9, "mean_born_charges_e": {"Al": 2.53, "Ba": 2.66, "N": -2.34, "O": -2.04, "Si": 2.94, "Sr": 2.46}}, "run_times": ["r²SCAN+rVV10 relaxation, perturbation theory with a field and Allen–Feldman sums in our DFT code, 6 runs (97 to 100 atoms): 432 to 565 s each on 16 vCPUs (AMD EPYC)."]}